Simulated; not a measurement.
{"formula": "Pd2SnBi", "space_group": "Pbcm", "property": "plasma frequency and Fermi velocity", "method": {"name": "r²SCAN", "program": "The DFT code and BoltzTraP2 26.3.1", "known_error": "In our tests on 28 metals, its plasma frequencies missed the measured ones by 13% in the median and were mostly too high, most of all in the magnets Fe and FeSn, at 1.7 and 2.6 times the measured."}, "notes": ["BoltzTraP2 interpolated the bands from 4940 irreducible k-points. The sums over the Fermi surface are at 300 K, without spin–orbit coupling. The plasma frequency is Drude's, unscreened. All electrons are taken to have one mean free path λ, which isn't calculated. Correlations that make electrons heavier are left out."], "structure": {"cell": {"a": 8.344, "b": 7.215, "c": 5.674}, "sites": [["Pd", "4c", 0.1105, 0.25, 0], ["Pd", "4c", 0.6392, 0.25, 0], ["Sn", "4d", 0.1243, 0.5786, 0.25], ["Bi", "4d", 0.3733, 0.0869, 0.25]], "relaxed_in": "r²SCAN", "starting_structure": "a calculated one from the Alexandria database"}, "values": {"plasma_frequency_eV": 5.01, "rms_fermi_velocity_1e5_m_per_s": 6.48, "resistivity_times_mean_free_path_1e-16_ohm_m2": 14.2, "lowest_plasma_frequency_eV": 4.88, "highest_plasma_frequency_eV": 5.11, "resistivity_times_mean_free_path_along_best_axis_1e-16_ohm_m2": 14.0, "resistivity_times_mean_free_path_along_worst_axis_1e-16_ohm_m2": 14.3}, "ground_state": {"method": "r²SCAN", "program": "dft", "energy_above_hull_meV_per_atom": 18, "magnetic_order": "none"}, "notes_on_the_results": {"notes": ["The plasma frequency is 5.11 eV along a, 5.03 along b and 4.88 along c, with a root mean square of 5.01. On their own k-mesh, these sums have 0.49 states per eV and atom at the Fermi level.", "The resistivity times λ is 14.0 × 10⁻¹⁶ Ω m² along b, 14.2 along c and 14.3 along a, with a harmonic mean of 14.2."]}, "run_times": {"this_property": ["r²SCAN single point with band energies, 19 runs (16 atoms, 144 k-points): from 22 s (bands at 54 k-points) to 1.9 min (bands at 608 k-points) on 16 vCPUs, summing to 22 min.", "BoltzTraP2, band interpolation and Boltzmann transport, 5 runs (16 atoms): from 6 s (10 bands, 120 irreducible k-points) to 26 s (10 bands, 1,824 irreducible k-points) on 4 vCPUs (Intel Xeon), summing to 62 s.", "BoltzTraP2, band interpolation and Boltzmann transport (16 atoms, 10 bands, 4,940 irreducible k-points): 1.7 min on 32 vCPUs (AMD EPYC).", "Together these used 6.8 vCPU-hours."]}}